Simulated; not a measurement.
{"formula": "TlCu3S2", "space_group": "C2/m", "property": "dielectric response", "method": {"name": "r²SCAN perturbation theory, at 0 K", "program": "dft", "known_error": "In our tests against measurements, in r²SCAN, electronic permittivities over 5, in transition metals' compounds, were typically 16% too high (12 crystals)."}, "notes": ["In our tests on crystals that have gaps under 1.5 eV and no Pb or Bi, the electronic permittivity was up to 40% off.", "Our six compounds of Cu had electronic permittivities 15 to 38% too high.", "The indices and the reflectance, at normal incidence, hold well below the gap and above the vibrations, and the polarisability is by Clausius and Mossotti's relation. A single permittivity is a mean over directions, and the single index and the reflectance follow from the mean electronic permittivity. The principal indices are listed lowest first, and the birefringence is their spread.", "Tensors have x along a and y in the plane of a and b, and a Born tensor is that of the atom at its site's listed position, with a row for each direction of the field. An element's sites are numbered in the structure's order.", "The listed frequencies are harmonic, at Γ and transverse, with each degenerate set given once, and a negative one is imaginary. Stability away from Γ wasn't calculated.", "The values leave out spin–orbit coupling.", "The remaining notes are on the crystal's structure and ground state.", "r²SCAN puts Cu's and Ag's filled d levels too high, so such a compound's gap is typically 0.6 to 1.1 eV too narrow, and can close.", "With spin–orbit coupling a gap in r²SCAN is usually too narrow, so it needn't be nearer the real one than the gap without."], "caution": "Some of these results are doubtful; see the notes after them.", "structure": {"cell": {"a": 14.425, "b": 3.808, "c": 8.417, "beta": 110.99}, "sites": [["Tl", "4i", 0.1393, 0, 0.0504], ["Cu", "4i", 0.0584, 0, 0.4046], ["Cu", "4i", 0.3131, 0, 0.5769], ["Cu", "4i", 0.4115, 0, 0.3625], ["S", "4i", 0.1865, 0, 0.6678], ["S", "4i", 0.4757, 0, 0.7681]], "relaxed_in": "r²SCAN", "starting_structure": "a calculated one from the Materials Project"}, "values": {"static_permittivity": null, "electronic_permittivity": 11.5, "ionic_permittivity": null, "refractive_index": 3.39, "principal_refractive_indices": [3.245, 3.455, 3.462], "birefringence": 0.216, "reflectance_below_the_gap": 0.296, "electronic_polarisability_Å3_per_formula_unit": 20.0, "static_permittivity_tensor": null, "electronic_permittivity_tensor": [[11.8, 0, 0.5], [0, 12.0, 0], [0.5, 0, 10.7]], "born_charges_e": [{"site": "Tl", "mean": 2.44, "tensor": [[2.01, 0, 0.2], [0, 2.03, 0], [0.17, 0, 3.27]]}, {"site": "Cu1", "mean": 0.84, "tensor": [[0.6, 0, 0.46], [0, 1.22, 0], [0.24, 0, 0.7]]}, {"site": "Cu2", "mean": 0.8, "tensor": [[0.89, 0, -0.19], [0, 0.77, 0], [0.08, 0, 0.74]]}, {"site": "Cu3", "mean": 0.7, "tensor": [[0.73, 0, -0.32], [0, 1.14, 0], [-0.22, 0, 0.22]]}, {"site": "S1", "mean": -2.31, "tensor": [[-2.13, 0, -0.27], [0, -2.59, 0], [-0.23, 0, -2.21]]}, {"site": "S2", "mean": -2.46, "tensor": [[-2.11, 0, 0.13], [0, -2.56, 0], [-0.05, 0, -2.71]]}], "infrared_active_frequencies_cm-1": [-19, 33, 35, 41, 60, 94, 96, 109, 132, 169, 212, 240, 265, 275, 312], "permittivity_that_each_adds": null, "other_optical_frequencies_cm-1": [27, 31, 48, 53, 63, 64, 75, 91, 101, 109, 115, 143, 201, 224, 230, 268, 273, 328], "highest_polar_longitudinal_frequency_cm-1": 316}, "ground_state": {"method": "r²SCAN", "program": "dft", "energy_above_hull_meV_per_atom": 9, "magnetic_order": "none"}, "notes_on_the_results": {"notes": ["The least direct gap is only 0.70 eV in r²SCAN, whose gaps are usually too narrow, so the electronic permittivity and the figures that grow with it may be too large. In our tests r²SCAN's ε∞ was 7% above measurement in GaAs, but 29% in Cu₂O, whose band edge has d states.", "The static permittivity is too unsure to count as a result. A polar vibration, at 19i cm⁻¹, is too near zero to tell whether the crystal would distort, since for such a vibration a real frequency under 20 cm⁻¹ can't be told from an imaginary one. From the electrons and the real vibrations alone, the static permittivity would be 29.1 along b, and from 24.5 to 42.6 in the plane of a and c, with a mean of 32.1. That leaves out a polar vibration that came out imaginary or at zero, so a real crystal's value may be far higher for a field along that vibration's dipole.", "The lowest optical vibration's kinetic energy is 78% Cu and 22% S, and the highest one's 85% S and 15% Cu.", "By site, the lowest vibration's kinetic energy is 43% Cu2, 31% Cu3 and 21% S1.", "The structure's symmetry forbids piezoelectricity.", "The remaining notes are on the crystal's structure and ground state.", "Learned potentials relaxed some other structures of this formula and put them higher, and DFT didn't calculate them, so one may still be lower."]}, "run_times": {"this_property": ["r²SCAN DFPT Γ-point phonons, permittivity and Born charges with their ground state (12 atoms, 200 k-points, further k-points of its own for the field's response): 3.2 min on 16 vCPUs (Intel Xeon).", "r²SCAN DFPT Γ-point phonons with their ground state (12 atoms, 756 k-points): 5.9 min on 16 vCPUs (Intel Xeon).", "Together these used 2.4 vCPU-hours."]}}